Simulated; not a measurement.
{"subject": "Segregation of Al to the coincidence interface of Ru(0001) with β-Si3N4(0001)", "series": ["Guests at the coincidence interface of Ru(0001) with β-Si3N4(0001), in which the guest changes", "Al at the interfaces of Ru (hcp), in which the other material or the faces that meet changes"], "method": "Plane-wave PAW r²SCAN, at a cutoff of 510 eV, with no spin–orbit coupling, zero-point energy or entropy. The periodic cell has 318 sites and one guest for every 1.58 nm² of the interface, 13.5 Å from its images. Its size is fixed, and its second interface, whose atoms are held, is 12.5 Å away across the Ru. The learned potential PET-MAD proposed forms at the interface from 33 starts. r²SCAN relaxed 6 of those forms, mostly the likeliest to be lowest. The perfect crystal, in a cell of 96 sites, was searched likewise. The starts had the guest both on sites and in holes, and an atom that it replaces goes to the perfect crystal. A guest beside a vacancy wasn't tried, and a large one may lie lower there. Nor was it tried on the sites of the Si3N4 or inside that, where it may lie lower. Relaxations ran to 0.015 eV/Å, looser than the program's default, on 2 k-points with a Gaussian smearing of 0.25 eV. Each energy is a single point on 16 k-points, at a smearing of 0.15 eV, with a search for lower electronic states, extrapolated to no smearing. In those the program solves a few k-points and interpolates to the rest, which isn't its default, and the search's trials take a coarser mesh. The other cells' meshes are about as dense. The other methods are such single points on r²SCAN's lowest structures, scaled to their own volume of Ru: PBEsol (480 eV, lengths × 0.9954) and RPBE (480 eV, lengths × 1.0116). Neighbours are an element's atoms up to 1.25 times as far as its nearest. A segregation energy is a form's energy less that of the guest's lowest form in the perfect crystal, so a negative one means that the interface binds it. Whether the guest would dissolve or precipitate isn't tested.", "known_errors": "In our tests on 6 cases at interfaces, twice the area moved the lowest segregation energy by 0.04 eV on average (8% of the mean size, and at most 0.11 eV), and the change in the work of separation by 0.07 eV on average (8% of the mean size, and at most 0.18 eV). Harder searches on other potentials found a form over 0.05 eV lower, in the bulk or at the interface, in none of 20 random cases, and on the faces in 4 of 20. None of those tests had a compound wire or SiO2. ", "lab_check": "Too few measurements could be compared to pass or fail our segregation energies at interfaces. Against the only one, a loosely measured enthalpy at Al's interface with Al₂O₃, r²SCAN bound the guest too weakly, by 57% of the measured size.", "clean_interface": {"method": "r²SCAN", "surface_cells_of_wire_and_partner": [25, 3], "angle_between_their_shortest_lattice_vectors_deg": 30.0, "wire_strain_percent": 0, "partner_principal_strains_percent": [2.6, 2.6], "wire_thickness_A": 12.5, "partner_thickness_A": 12.0, "wire_atoms_in_a_full_layer": 25, "wire_atoms_added_at_the_interface": 0, "wires_outer_layers": [{"atoms": 25, "spacing_from_the_partners_first_layer_A": 2.01}], "pairs_across_the_interface": {"Ru-N": {"shortest_A": 2.09, "within_2.6_A": {"pairs_per_nm2": 11.4, "mean_A": 2.26}}, "Ru-Si": {"shortest_A": 2.3, "within_3.08_A": {"pairs_per_nm2": 17.1, "mean_A": 2.69}}}, "work_of_separation_J_m2": 2.63, "work_of_parting_one_layer_within_the_wire_J_m2": 5.14, "found_by": "learned potentials' searches over translations and the number of the wire's atoms, with the lowest forms relaxed in r²SCAN. The orientation and termination were chosen, and the interface was kept sharp."}, "in_the_perfect_crystal": [{"form": "in place of Ru", "r²SCAN": {"site_without_the_guest": {"neighbours": "12 Ru at a mean 2.67 Å", "Voronoi_volume_A3": 13.5}, "guest_to_neighbours_A": {"Ru": [2.67, 2.67, 2.67, 2.67, 2.67, 2.67, 2.72, 2.72, 2.72, 2.72, 2.72, 2.72]}, "guest_Voronoi_volume_A3": 13.8, "largest_move_of_the_host_A": 0.03, "guest_Bader_charge_e": 2.05}}], "at_the_interface": [{"form": "in place of Ru, 1.0 Å from the plane", "such_places_per_nm2": 1.89, "r²SCAN": {"site_without_the_guest": {"neighbours": "1 N at a mean 2.15 Å and 9 Ru at a mean 2.68 Å", "Voronoi_volume_A3": 14.2}, "guest_off_that_site_A": 0.39, "guest_to_neighbours_A": {"N": [1.93], "Ru": [2.66, 2.69, 2.72, 2.73, 2.74, 2.87, 2.88, 2.96, 2.99]}, "guest_Voronoi_volume_A3": 14.9, "largest_move_of_the_host_A": 0.1, "guest_Bader_charge_e": 1.96, "segregation_energy_eV": -0.93}}, {"form": "in place of Ru, 1.0 Å from the plane", "such_places_per_nm2": 0.63, "r²SCAN": {"site_without_the_guest": {"neighbours": "9 Ru at a mean 2.62 Å and 4 N at a mean 3.22 Å", "Voronoi_volume_A3": 15.0}, "guest_to_neighbours_A": {"Ru": [2.59, 2.59, 2.59, 2.65, 2.65, 2.65, 2.72, 2.72, 2.73], "N": [3.16, 3.16, 3.16, 3.19]}, "guest_Voronoi_volume_A3": 15.3, "largest_move_of_the_host_A": 0.06, "guest_Bader_charge_e": 1.9, "segregation_energy_eV": -0.82}}, {"form": "in place of Ru, 1.0 Å from the plane (the roomiest site)", "such_places_per_nm2": 1.89, "r²SCAN": {"site_without_the_guest": {"neighbours": "9 Ru at a mean 2.66 Å, 4 N at a mean 3.35 Å and 2 Si at a mean 3.29 Å", "Voronoi_volume_A3": 15.1}, "guest_to_neighbours_A": {"Ru": [2.58, 2.59, 2.61, 2.64, 2.65, 2.71, 2.71, 2.73, 2.77], "Si": [3.04, 3.57], "N": [3.07, 3.15, 3.65, 3.67, 3.82]}, "guest_Voronoi_volume_A3": 15.4, "largest_move_of_the_host_A": 0.07, "guest_Bader_charge_e": 1.9, "segregation_energy_eV": -0.71}}, {"form": "in place of Ru, 0.9 Å from the plane", "such_places_per_nm2": 1.89, "r²SCAN": {"site_without_the_guest": {"neighbours": "1 N at a mean 2.19 Å and 9 Ru at a mean 2.68 Å", "Voronoi_volume_A3": 14.1}, "guest_to_neighbours_A": {"N": [1.96], "Ru": [2.68, 2.7, 2.71, 2.74, 2.74, 2.8, 2.85, 2.85, 2.89]}, "guest_Voronoi_volume_A3": 14.6, "largest_move_of_the_host_A": 0.1, "guest_Bader_charge_e": 2.04}}, {"form": "in place of Ru, 1.0 Å from the plane", "such_places_per_nm2": 1.89, "r²SCAN": {"site_without_the_guest": {"neighbours": "1 N at a mean 2.49 Å, 9 Ru at a mean 2.68 Å and 1 Si at a mean 2.62 Å", "Voronoi_volume_A3": 14.9}, "guest_to_neighbours_A": {"Ru": [2.59, 2.6, 2.65, 2.65, 2.66, 2.66, 2.72, 2.8, 2.81], "N": [2.7], "Si": [2.78]}, "guest_Voronoi_volume_A3": 15.5, "largest_move_of_the_host_A": 0.16, "guest_Bader_charge_e": 1.9}}, {"form": "in place of Ru, 1.0 Å from the plane (the tightest site)", "such_places_per_nm2": 1.89, "r²SCAN": {"site_without_the_guest": {"neighbours": "1 N at a mean 2.09 Å, 1 Si at a mean 2.44 Å and 9 Ru at a mean 2.68 Å", "Voronoi_volume_A3": 12.8}, "guest_to_neighbours_A": {"N": [1.91], "Si": [2.49], "Ru": [2.58, 2.62, 2.63, 2.64, 2.71, 2.81, 2.87, 2.89, 2.97]}, "guest_Voronoi_volume_A3": 13.1, "largest_move_of_the_host_A": 0.11, "guest_Bader_charge_e": 2.11}}], "lowest_form": {"segregation_energy_eV": {"r²SCAN": -0.93, "PBEsol": -0.93, "RPBE": -0.86}, "agreement": "The methods agree on the sign. In r²SCAN, PBEsol and RPBE the interface binds the guest. They span 0.07 eV, or 8% of the largest."}, "cohesion": {"method": "The cell is parted between its two materials by 13 Å of vacuum, with a dipole correction, and relaxed. The change in the work of separation is the guest's energy on the faces less that in its lowest form at the interface (Rice and Wang's measure), so a positive one strengthens it and a negative one embrittles it. This is ideal brittle parting, with no plasticity, and it matters only as far as the guest gathers there. r²SCAN relaxed 5 of the potential's forms on the faces. The two materials stay joined at the cell's second interface.", "lab_check": "This sort missed its lab check, of the sign of a guest's effect on adhesion. With the guest in the lowest form that counted on either face, r²SCAN (in some cases r²SCAN+rVV10) had the right sign in 12 of 13 cases where it lowers a measured adhesion, and in 6 of 11 where it raises one (3 of 11 before we found values on oxides' faces unsound, and stopped counting them). With the guest kept on the wire's face those were 9 of 13 and 9 of 11. Most of the measurements are loose, and a bare face can be far more reactive than a real one.", "doubts": ["Some of these results are doubtful; see the notes after them."], "with_the_guest_on_the_face_of_the_wire": {"form": "in place of Ru, 0.2 Å beyond the outermost plane of the face of Ru", "r²SCAN": {"site_without_the_guest": {"neighbours": "9 Ru at a mean 2.66 Å"}, "guest_to_neighbours_A": {"Ru": [2.72, 2.72, 2.72, 2.74, 2.74, 2.74, 2.74, 2.75, 2.75]}, "largest_move_of_the_host_A": 0.05, "guest_Bader_charge_e": 1.46, "change_in_work_function_eV": -0.02, "segregation_energy_eV": -1.11}, "change_in_work_of_separation_eV_per_guest": {"r²SCAN": -0.18, "PBEsol": -0.24, "RPBE": -0.11}, "at_this_coverage": {"r²SCAN": {"percent_of_the_clean_work": -0.7}}}, "with_the_guest_on_the_face_of_the_other_material": {"form": "added, 0.2 Å beneath the outermost plane of the face of Si3N4", "r²SCAN": {"guest_to_neighbours_A": {"N": [1.89, 1.91, 2.14], "Si": [2.37, 2.5]}, "largest_move_of_the_host_A": 0.69, "guest_Bader_charge_e": 2.27, "change_in_work_function_eV": -0.28}, "at_this_coverage": {"r²SCAN": {"J_m2": 0.03, "percent_of_the_clean_work": 1.0}}}, "notes_on_the_results": {"doubts": ["Relaxed again without the guest, the host of the form on the Si3N4 ends in another form, 0.73 eV below the clean parted cell in r²SCAN. The guest's energies there count from that host. If it takes that form only once the guest has gone, they're too high by as much.", "So its faces are metastable, and the value of a guest that disturbs them is unsure by up to about 0.7 eV.", "The bare Si3N4 is rough and soft. "]}}, "structure": {"about": "The lowest form at the interface, relaxed in r²SCAN, in Å, from the guest outwards. The interface is normal to z.", "cell": [[13.522, 0.0, 0.0], [-6.761, 11.71, 0.0], [0.0, 0.0, 24.551]], "atoms": "Al 0.00 0.00 0.00; N -0.32 -0.99 1.62; Ru 2.60 -0.06 -0.55; Ru -1.31 -2.33 -0.34; Ru 1.35 2.34 -0.34; Ru -1.45 2.29 -0.36; Ru -2.68 -0.07 -0.58; Ru -0.04 1.46 -2.47; Ru 1.45 -2.44 -0.45; Ru 1.27 -0.86 -2.53; Ru -1.31 -0.86 -2.55; Si 0.33 -2.58 1.66; Si -0.76 -0.11 3.03; N -0.03 1.49 2.93; Si 2.89 -0.73 1.62; N 2.10 -2.35 1.70; N 2.32 2.45 1.57; Si -3.39 0.06 1.61; Si 1.73 1.66 2.98; N 2.44 0.07 3.08; Ru 2.64 1.54 -2.50; N -2.48 0.06 3.09; N -2.03 3.05 1.57; Ru -2.73 1.50 -2.52; Ru -0.03 -3.19 -2.45; Si -1.05 2.93 2.98; Ru 3.92 2.23 -0.33; N -0.26 -0.99 4.46; Ru -0.04 4.55 -0.55; Ru -0.03 -0.06 -4.62; N -0.11 -3.48 3.05; Ru -4.15 2.16 -0.44; Ru -4.07 -2.33 -0.31; Ru -1.42 3.79 -2.52; Ru 1.32 3.82 -2.52; Ru 4.13 -2.43 -0.28; Ru -2.71 -3.15 -2.42; Ru 0.00 -4.80 -0.41; Ru 4.05 -0.87 -2.51; Ru 2.73 -3.24 -2.46; Ru -4.12 -0.87 -2.52; N -4.52 -1.29 1.56; N -4.40 1.56 1.69; N 4.63 -1.03 1.56; Si 0.46 -2.61 4.47; Si -3.74 3.21 1.65; Si 3.27 -3.71 1.67; Ru -2.66 4.53 -0.34; Ru 5.27 -0.09 -0.31; Ru 2.68 -0.07 -4.59; Ru 1.31 2.27 -4.62; N -0.03 4.33 3.08; Ru -1.38 2.26 -4.62; Si 3.33 3.85 1.64; Ru -2.60 -4.66 -0.38; Ru -2.74 -0.07 -4.60; Ru 1.33 -2.43 -4.61; Ru -1.38 -2.42 -4.61; Si 0.43 5.13 1.62; Ru 2.60 4.72 -0.44; Si 2.95 -0.81 4.48; Ru -5.48 -0.16 -0.29; N 2.22 -2.42 4.45; N 2.23 2.53 4.43; Ru 2.67 -4.88 -0.39; N -2.22 -4.93 1.66; Si -3.51 0.07 4.48; N -2.06 2.93 4.43; N 2.26 -5.11 1.66; Si -1.12 -4.92 2.97; Si -0.75 -0.12 5.89; N 2.23 5.25 1.69; Ru 5.33 1.49 -2.42; N -0.03 1.49 5.86; Ru 4.03 3.84 -2.45; Ru -4.10 3.83 -2.45; Ru -1.39 -5.52 -2.45; Ru -5.51 1.46 -2.45; Ru 1.33 -5.55 -2.45; Si -5.05 -2.20 2.95; Si 1.73 1.68 5.87; Si -3.93 -4.77 1.66; N 2.46 0.07 5.91; N -2.51 0.05 5.92; Si 5.68 -1.01 2.95; N -4.53 -1.38 4.43; Ru -0.04 4.61 -4.58; Si -6.17 1.24 1.66; N 4.30 -3.80 3.06; Ru 4.02 2.28 -4.59; N -4.55 1.50 4.45; N 4.71 -0.98 4.43; Ru 4.04 -2.43 -4.56; Ru -4.11 2.27 -4.59; N -4.37 -3.82 3.06; N 4.32 3.91 3.04; Ru -0.03 -4.75 -4.57; Ru -4.09 -2.42 -4.57; N -4.30 4.05 3.04; Si -1.07 2.92 5.87; Si -3.82 3.12 4.45; Ru 5.38 -3.23 -2.40; Si 3.27 -3.84 4.48; Si 3.28 3.96 4.45; N -0.05 -3.45 5.90; Si 0.48 5.22 4.48; Ru -0.04 1.49 -6.76; Ru 1.31 -0.86 -6.75; N -2.07 -4.89 4.45; Ru -1.39 -0.86 -6.76; Ru 2.68 4.63 -4.59; Ru 5.38 -0.07 -4.57; Ru -2.74 4.61 -4.60; Ru -2.73 -4.73 -4.57; Ru -5.46 -0.08 -4.58; Ru 2.69 -4.77 -4.57; Ru 6.70 -0.83 -2.40; Ru 6.73 -2.41 -0.40; Ru -5.50 4.62 -0.40; N 2.22 -5.26 4.45; Ru 5.45 -4.81 -0.31; Ru 4.05 -5.57 -2.42; Ru -6.92 2.34 -0.38; N 2.24 5.40 4.45; N -0.04 4.36 5.91; N -0.27 -0.99 7.32; Ru 2.67 1.50 -6.74; Ru -2.75 1.50 -6.73; N -6.77 0.38 3.06; Ru -0.03 -3.18 -6.73; Si -3.82 -4.69 4.48; N -6.88 2.80 1.66; N 6.73 -2.41 2.85; Si -1.08 -4.89 5.88; Si 0.47 -2.60 7.33; Si -6.30 1.30 4.48; Si 6.05 -4.02 2.95; Ru 1.33 3.83 -6.74; Ru -1.40 3.83 -6.76; Ru 4.02 -0.85 -6.75; Ru 2.66 -3.20 -6.73; Ru -4.09 -0.86 -6.76; Ru -2.74 -3.20 -6.74; Si 2.94 -0.80 7.36; N 2.24 2.53 7.31; Si -5.04 -2.22 5.87; N 2.22 -2.41 7.37; Si -5.04 5.65 2.96; N -2.06 2.94 7.30; Si -3.50 0.06 7.36; Ru -6.81 3.83 -2.45; Si 5.69 -0.99 5.87; N 4.26 -3.86 5.92; N -4.30 -3.83 5.92; N 4.26 3.95 5.89; N -4.30 3.98 5.89; N 6.58 -4.93 1.56; Ru -5.44 4.61 -4.58; Ru 5.37 -4.75 -4.57; Ru 6.73 -2.41 -4.62; Ru -6.81 2.26 -4.57; N -4.53 -1.38 7.32; Ru 4.00 3.82 -6.74; Ru 5.37 1.49 -6.73; N 4.70 -0.97 7.32; Ru -4.07 3.82 -6.74; Si -0.75 -0.12 8.74; N -4.54 1.49 7.37; Ru -5.44 1.50 -6.73; N -7.00 2.91 4.45; Ru 1.32 -5.52 -6.73; Ru -1.40 -5.54 -6.73; Si -3.83 3.10 7.33; Si -7.44 3.75 2.96; N -0.03 1.49 8.76; Ru -0.04 -0.11 -8.90; Si 3.27 -3.84 7.36; Si 3.26 3.97 7.33; Si 0.46 5.21 7.36; N -2.07 -4.87 7.32; N -6.81 0.45 5.92; Ru 8.11 -3.18 -2.40; Ru 6.72 -5.52 -2.50; Si 1.72 1.68 8.73; N 2.44 0.07 8.80; N -6.79 5.40 2.89; N -2.51 0.06 8.81; Ru 5.36 -3.20 -6.74; Ru 2.65 -0.08 -8.82; Ru -2.73 -0.05 -8.83; N 6.73 -2.41 5.86; N 6.50 -4.88 4.43; Si -1.07 2.92 8.73; Ru 8.04 -4.66 -0.29; Ru 1.36 2.29 -8.91; N 2.24 -5.28 7.32; Ru -1.42 2.30 -8.91; Si 6.02 -4.03 5.87; Ru -1.40 -2.43 -8.90; Ru 1.29 -2.40 -8.93; Ru -8.11 4.67 -0.39; N 2.22 5.40 7.37; N -0.03 -3.45 8.76; Si -3.83 -4.70 7.36; Si -5.04 5.59 5.87; Ru 6.72 -0.84 -6.74; Ru 4.02 -5.53 -6.74; Si -6.30 1.30 7.36; N -0.04 4.35 8.80; Ru -0.01 4.60 -8.82; Ru -0.05 -4.73 -8.80; Ru 3.98 -2.38 -8.86; Ru 4.04 2.27 -8.90; Ru -4.08 -2.39 -8.89; Ru -4.06 2.28 -8.93; Si -1.07 -4.88 8.75; N -0.22 -1.00 10.14; Si -7.50 3.77 5.88; Ru -6.79 3.82 -6.73; Si -5.04 -2.22 8.75; Ru -5.39 -0.05 -8.86; Ru 5.35 -0.07 -8.88; Ru 2.67 4.58 -8.93; Ru -2.75 4.63 -8.90; Ru 2.69 -4.74 -8.87; Ru -8.15 4.62 -4.57; Ru 8.08 -4.74 -4.57; Ru -2.76 -4.75 -8.88; N -6.79 5.39 5.87; Si 5.68 -0.99 8.75; N 4.24 3.96 8.76; N 4.26 -3.85 8.81; N -4.31 -3.83 8.81; N -4.32 3.96 8.76; Si 0.49 -2.61 10.22; N -7.03 2.91 7.32; N 2.22 2.58 10.14; Si 2.91 -0.79 10.28; N -2.10 2.90 10.14; Si -3.49 0.08 10.28; N 2.25 -2.42 10.35; N 6.49 -4.89 7.32; Ru -0.03 1.49 -10.88; Ru 8.09 -3.20 -6.74; Ru 6.72 -5.54 -6.75; Ru -1.46 -0.91 -10.96; N -6.81 0.45 8.81; Ru 1.35 -0.83 -11.05; Ru 9.44 -5.46 -2.45; N -4.52 -1.32 10.16; N 4.64 -0.99 10.16; N 6.73 -2.41 8.78; Ru -5.41 4.62 -8.80; Si -3.85 3.08 10.22; Si 6.01 -4.03 8.75; Ru 6.73 -2.41 -8.84; Ru 2.76 1.46 -10.96; Ru -6.79 2.25 -8.88; N -4.56 1.47 10.35; Ru 5.39 -4.78 -8.89; Ru -0.05 -3.21 -10.98; Si 3.25 4.00 10.22; N -2.10 -4.89 10.15; Si 3.29 -3.86 10.29; Ru -2.73 1.45 -11.05; Si 0.47 5.18 10.28; Si -5.03 5.57 8.74; Si -0.67 -0.16 11.57; N -0.03 1.49 11.52; N 2.23 -5.25 10.15; Ru 2.66 -3.17 -10.93; Ru -1.40 3.93 -10.96; Ru 1.28 3.85 -11.05; Ru 4.04 -0.85 -11.03; Ru -4.09 -0.87 -11.03; Ru -2.83 -3.25 -11.00; Si 1.71 1.76 11.57; N 2.21 5.42 10.35; Si -3.83 -4.67 10.29; N 2.36 0.10 11.72; N -2.44 0.11 11.72; Si -1.14 2.87 11.57; N -0.07 -3.48 11.54; Si -7.52 3.78 8.74; Si -6.33 1.29 10.29; Ru 1.34 -5.50 -10.82; Ru -1.43 -5.53 -10.82; Ru -5.42 1.49 -10.93; Ru 4.04 3.83 -10.98; Ru -4.10 3.85 -10.98; N -6.79 5.39 8.78; Ru 5.47 1.44 -11.00; N -0.03 4.27 11.72; Ru 5.32 -3.13 -10.84; Si -1.08 -4.85 11.55; N -7.00 2.89 10.15; Si -4.97 -2.12 11.62; Ru 6.80 -0.84 -10.84; Ru -8.15 4.58 -8.80; Ru 9.43 -5.55 -6.73; Ru 4.02 -5.43 -11.00; Ru 8.07 -4.81 -8.86; Si 5.56 -0.98 11.62; N 4.29 3.94 11.54; N -4.32 4.01 11.54; N -4.17 -3.69 11.71; N 6.54 -4.93 10.16; N 4.31 -4.05 11.71; Ru -6.78 3.79 -10.82; N 6.73 -2.41 11.55; N -7.01 0.50 11.71; Si 6.07 -4.14 11.62; Si -5.00 5.56 11.55; Ru 8.05 -3.27 -10.84; Ru 6.71 -5.53 -11.03; Si -7.55 3.76 11.55; N -6.80 5.39 11.55; Ru 9.42 -5.55 -10.93"}, "run_times": ["relaxations with the learned potential PET-MAD, which propose the guest's sites, 3 runs (96 to 318 atoms): 134 to 851 s each on 16 vCPUs (AMD EPYC).", "r²SCAN relaxation, 3 runs (96 to 97 atoms): 80 to 416 s each on 8 vCPUs (AMD EPYC).", "r²SCAN single point, with a search for lower electronic states, in the DFT code, 2 runs (96 atoms): 644 to 664 s each on 8 vCPUs (AMD EPYC).", "PBEsol stresses of the perfect crystal, for its lattice, in the DFT code (2 atoms): 13 s on 16 vCPUs (AMD EPYC).", "PBEsol single point, with a search for lower electronic states, in the DFT code, 2 runs (96 atoms): 454 to 578 s each on 8 vCPUs (AMD EPYC, Intel Xeon).", "RPBE stresses of the perfect crystal, for its lattice, in the DFT code (2 atoms): 13 s on 16 vCPUs (AMD EPYC).", "RPBE single point, with a search for lower electronic states, in the DFT code, 2 runs (96 atoms): 588 to 755 s each on 8 vCPUs (AMD EPYC, Intel Xeon).", "r²SCAN relaxation, 8 runs (318 atoms): 333 to 733 s each on 16 vCPUs (AMD EPYC, Intel Xeon).", "r²SCAN single point, with a search for lower electronic states, in the DFT code, 3 runs (318 atoms): 98 to 161 s each on one H200.", "r²SCAN single point, with a search for lower electronic states, in the DFT code, 6 runs (318 atoms): 1,449 to 3,024 s each on 32 vCPUs (AMD EPYC, Intel Xeon).", "PBEsol single point, with a search for lower electronic states, in the DFT code, 4 runs (318 atoms): 54 to 79 s each on one H200.", "RPBE single point, with a search for lower electronic states, in the DFT code, 4 runs (318 atoms): 55 to 84 s each on one H200.", "r²SCAN relaxation, 6 runs (318 to 319 atoms): 20 to 30 s each on one H200.", "r²SCAN relaxation, 3 runs (318 to 319 atoms): 35 to 54 s each on one H100.", "r²SCAN single point, with a search for lower electronic states, in the DFT code, 3 runs (318 to 319 atoms): 108 to 295 s each on one H100.", "PBEsol single point, with a search for lower electronic states, in the DFT code, 2 runs (318 to 319 atoms): 78 to 80 s each on one H100.", "RPBE single point, with a search for lower electronic states, in the DFT code, 2 runs (318 to 319 atoms): 84 to 109 s each on one H100."]}